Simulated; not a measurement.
{"formula": "V2OF5", "space_group": "P1", "property": "orbital make-up of the electronic states", "method": {"name": "r²SCAN+U (U = 1 eV on V), with Löwdin's projections of the states", "program": "our DFT code", "known_error": "In our tests on eleven compounds of Cr to Ni, VASP's U, which acts on other orbitals than our DFT code's, gave the d states 1 to 9 points more of the valence edge, in one made the lowest empty state another band's, and moved the d states' centre up by up to 0.4 eV and the anion's p down by up to 0.6 in the five where those were compared, while another choice of orbitals often changes a share by 10 to 60% of itself."}, "notes": ["Our DFT code projects the states on free atoms' orbitals, made orthogonal by Löwdin's method, and our own script averages over energy, so counts and shares are approximate.", "A shell's centre is the mean energy of the middle 80% of its filled states, over all its element's atoms, and its marks are the means around their 10% and 90% points. Its count includes its share of the bonds, so a formally empty shell has one too.", "What a shell has below the lowest energy that is counted, as in the 2s bands of N, O and F, is left out, so its count can be short.", "Energies are from the valence-band top, and states are counted down to −12 eV. A shell may have gaps between its marks, so its centre is a mean and needn't be a level. Weight in a distant band can pull a mark far out, and the centre too.", "The U lowers the filled states of the shell that it acts on and raises the empty ones, so these figures depend on its size.", "The shares of the highest filled and the lowest empty state are means over any states that are degenerate with them. Those within 0.3 eV can differ, since a flatter band nearby can outweigh that state.", "The rest of the states lies in shells that aren't named, such as most elements' outer s, or in no orbital, as between the atoms. Most metals' empty p shells aren't projected on, so their neighbours' counts and shares take in part of that weight.", "The remaining notes are on the crystal's structure and ground state.", "In our tests on five chlorides and bromides, the gap in r²SCAN with a U was up to 1.5 eV too narrow. We have tested no fluoride, whose gap may be several eV too narrow.", "r²SCAN+U can choose the wrong magnetic order, or give one to a crystal that really has none."], "caution": "The crystal's structure or ground state is in some doubt; see the notes after the results.", "values": {"filled_shells": {"V 3d": {"electrons_per_atom": 2.9, "centre_eV": -3.13, "lower_mark_eV": -6.6, "upper_mark_eV": -0.2}, "O 2p": {"electrons_per_atom": 4.6, "centre_eV": -3.79, "lower_mark_eV": -5.8, "upper_mark_eV": -2.8}, "F 2p": {"electrons_per_atom": 5.6, "centre_eV": -4.98, "lower_mark_eV": -6.7, "upper_mark_eV": -3.4}}, "shares_within_0.3_eV_of_the_valence_band_top_percent": {"V 3d": 80, "F 2p": 16, "O 2p": 3, "the rest": 1}, "shares_within_0.3_eV_of_the_conduction_band_bottom_percent": {"V 3d": 85, "F 2p": 10, "O 2p": 3, "the rest": 2}, "shares_of_the_highest_filled_state_percent": {"V 3d": 78, "F 2p": 18, "O 2p": 3, "the rest": 1}, "shares_of_the_lowest_empty_state_percent": {"V 3d": 87, "F 2p": 9, "O 2p": 3, "the rest": 2}, "other_spins_edge_below_the_valence_band_top_eV": 2.76, "other_spins_edge_above_the_conduction_band_bottom_eV": 1.08, "top_and_bottom_have_opposite_spins": false}, "structure": {"cell": {"a": 5.105, "b": 5.292, "c": 11.549, "alpha": 99.9, "beta": 102.48, "gamma": 90.26}, "sites": [["V", "1a", 0, 0, 0], ["V", "1a", 0.1305, 0.1648, 0.3324], ["V", "1a", 0.3171, 0.3588, 0.6627], ["V", "1a", 0.479, 0.525, 0.9968], ["V", "1a", 0.649, 0.6924, 0.3313], ["V", "1a", 0.8002, 0.8356, 0.6673], ["O", "1a", 0.1896, 0.7552, 0.0229], ["O", "1a", 0.6312, 0.5897, 0.6895], ["O", "1a", 0.9615, 0.9197, 0.3551], ["F", "1a", 0.005, 0.9521, 0.829], ["F", "1a", 0.1014, 0.644, 0.6275], ["F", "1a", 0.294, 0.4405, 0.8291], ["F", "1a", 0.302, 0.2437, 0.0335], ["F", "1a", 0.3235, 0.4644, 0.2995], ["F", "1a", 0.3374, 0.2698, 0.4962], ["F", "1a", 0.4297, 0.9737, 0.2911], ["F", "1a", 0.5306, 0.0785, 0.7004], ["F", "1a", 0.6237, 0.7873, 0.4957], ["F", "1a", 0.6585, 0.8101, 0.9601], ["F", "1a", 0.6661, 0.6056, 0.1631], ["F", "1a", 0.7725, 0.2988, 0.964], ["F", "1a", 0.8635, 0.411, 0.3683], ["F", "1a", 0.9555, 0.1186, 0.162], ["F", "1a", 0.9899, 0.1318, 0.6294]], "relaxed_in": "r²SCAN+U (U = 1 eV on V)", "starting_structure": "a calculated one from the Materials Project"}, "ground_state": {"method": "r²SCAN+U", "program": "our DFT code", "energy_above_hull_meV_per_atom": 6, "magnetic_order": "ferromagnetic"}, "notes_on_the_results": {"notes": ["The remaining notes are on the crystal's structure and ground state.", "The crystal lies 6 meV per atom above another structure of this formula, one from the Materials Project in space group P3_2.", "The electrons with a U may settle in several states, and this is the lowest that a search found in this cell."]}, "run_times": {"this_property": ["Our DFT code, r²SCAN+U single point with density of states (24 atoms, 75 k-points, 605-point k-mesh for the density of states, spin-polarised): 9.3 min on 16 vCPUs (Intel Xeon)."]}}